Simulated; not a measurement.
{"series": "Core levels of monoclinic ZrO₂(-111)", "what_changes": "how the surface is ended", "about": "These values are gathered from the members' own records, and the series may have further members that aren't given here. A pair of members is compared in the methods that have both. The methods disagree on it if two put it in opposite orders, each by more than any stated margin, and it's otherwise too close to tell if one is within that margin. Signs are counted likewise. A percentage is null where the mean size is within the margin. Agreement between methods doesn't show that they're right.", "quantities": [{"quantity": "shift from the substrate's own line, of a top atom of the substrate's anion, in eV", "methods_and_checks": ["Plane-wave PAW DFT in VASP 6.6.1, as the difference of total energies with and without a core hole, corrected on a surface for the hole's periodic images. Each functional takes the same structure, which r²SCAN+rVV10 in our DFT code relaxed, mostly from a learned potential's proposal. Each element's binding energies are tied to one measured line, so the functionals' agreement on their size shows little, and it's their changes between members that test them. The runs have a frozen core, and on our test molecules r²SCAN's 2p shifts of Al, Si, P and S were on average 6 to 7% larger than all-electron PySCF's, by up to 0.6 eV, and some metals' were off by as large a share or more. A small shift whose initial- and final-state parts nearly cancel can be off by a larger one. A member with unlike atoms of an element gives the sort that its note names. Unless the quantity names an element, that atom can be of another element from one member to the next, as the one that binds comes first. Outside metals each face has its own zero, its vacuum level, so a change of binding energy between faces includes that of their potentials, and spectra wouldn't show it as it stands. Members can differ in their site and coverage, and their own records have the known errors."], "members": [{"member": "bare monoclinic ZrO₂(-111)", "note": "1s of O bonded to 2 Zr; its sort is unchecked against measurements", "r²SCAN": -0.94, "HSE06": -1.01, "PBEsol": -0.9}, {"member": "fluorinated monoclinic ZrO₂(-111), with 18.0 F per nm²", "note": "1s of O bonded to 3 Zr; its sort is unchecked against measurements", "r²SCAN": 0.55, "HSE06": 0.54, "PBEsol": 0.51}, {"member": "hydroxylated monoclinic ZrO₂(-111), with 4.5 bridging OH per nm²", "note": "1s of O bonded to H and 2 Zr; the mean of 3 at 1.02 and 3 at 1.56 in r²SCAN; its sort is unchecked against measurements", "r²SCAN": 1.29, "HSE06": 1.32, "PBEsol": 1.16}, {"member": "hydroxylated monoclinic ZrO₂(-111), with 2.3 terminal OH, 2.3 bridging OH and 2.3 H₂O per nm²", "note": "1s of O bonded to 2 H and Zr; its sort is unchecked against measurements", "r²SCAN": 3.41, "HSE06": 3.44, "PBEsol": 3.16}], "agreement": {"margin": 0.1, "all methods": {"on_each_member's_sign": {"agree": 4, "disagree": 0}, "on_each_pair's_order": {"agree": 6, "disagree": 0}}, "HSE06 against r²SCAN": {"on_each_member's_sign": {"agree": 4, "disagree": 0}, "on_each_pair's_order": {"agree": 6, "disagree": 0}, "mean_difference": -0.005, "mean_absolute_difference_as_percent_of_the_mean_size": 2.3, "mean_absolute_difference_in_changes_between_members_as_percent_of_their_mean_size": 2.5}, "PBEsol against r²SCAN": {"on_each_member's_sign": {"agree": 4, "disagree": 0}, "on_each_pair's_order": {"agree": 6, "disagree": 0}, "mean_difference": -0.095, "mean_absolute_difference_as_percent_of_the_mean_size": 7.4, "mean_absolute_difference_in_changes_between_members_as_percent_of_their_mean_size": 7.0}}}, {"quantity": "shift from the substrate's own line, of a top atom of the substrate's cation, metal or semiconductor, in eV", "methods_and_checks": ["Plane-wave PAW DFT in VASP 6.6.1, as the difference of total energies with and without a core hole, corrected on a surface for the hole's periodic images. Each functional takes the same structure, which r²SCAN+rVV10 in our DFT code relaxed, mostly from a learned potential's proposal. Each element's binding energies are tied to one measured line, so the functionals' agreement on their size shows little, and it's their changes between members that test them. The runs have a frozen core, and on our test molecules r²SCAN's 2p shifts of Al, Si, P and S were on average 6 to 7% larger than all-electron PySCF's, by up to 0.6 eV, and some metals' were off by as large a share or more. A small shift whose initial- and final-state parts nearly cancel can be off by a larger one. A member with unlike atoms of an element gives the sort that its note names. Unless the quantity names an element, that atom can be of another element from one member to the next, as the one that binds comes first. Outside metals each face has its own zero, its vacuum level, so a change of binding energy between faces includes that of their potentials, and spectra wouldn't show it as it stands. Members can differ in their site and coverage, and their own records have the known errors."], "members": [{"member": "bare monoclinic ZrO₂(-111)", "note": "3d5/2 of Zr bonded to 6 O; its sort is unchecked against measurements", "r²SCAN": 0.02, "HSE06": 0.04, "PBEsol": 0.03}, {"member": "fluorinated monoclinic ZrO₂(-111), with 18.0 F per nm²", "note": "3d5/2 of Zr bonded to 5 F and 3 O; its sort is unchecked against measurements", "r²SCAN": 0.88, "HSE06": 0.9, "PBEsol": 0.85}, {"member": "hydroxylated monoclinic ZrO₂(-111), with 4.5 bridging OH per nm²", "note": "3d5/2 of Zr bonded to 7 O; only the highest 3 of the 9 such atoms; its sort is unchecked against measurements", "r²SCAN": 0.45, "HSE06": 0.48, "PBEsol": 0.43}, {"member": "hydroxylated monoclinic ZrO₂(-111), with 2.3 terminal OH, 2.3 bridging OH and 2.3 H₂O per nm²", "note": "3d5/2 of Zr bonded to 6 O; its sort is unchecked against measurements", "r²SCAN": 0.22, "HSE06": 0.25, "PBEsol": 0.22}], "agreement": {"margin": 0.1, "all methods": {"on_each_member's_sign": {"agree": 3, "disagree": 0, "too_close_to_tell": 1}, "on_each_pair's_order": {"agree": 6, "disagree": 0}}, "HSE06 against r²SCAN": {"on_each_member's_sign": {"agree": 3, "disagree": 0, "too_close_to_tell": 1}, "on_each_pair's_order": {"agree": 6, "disagree": 0}, "mean_difference": 0.025, "mean_absolute_difference_as_percent_of_the_mean_size": 6.4, "mean_absolute_difference_in_changes_between_members_as_percent_of_their_mean_size": 1.4}, "PBEsol against r²SCAN": {"on_each_member's_sign": {"agree": 3, "disagree": 0, "too_close_to_tell": 1}, "on_each_pair's_order": {"agree": 6, "disagree": 0}, "mean_difference": -0.01, "mean_absolute_difference_as_percent_of_the_mean_size": 3.8, "mean_absolute_difference_in_changes_between_members_as_percent_of_their_mean_size": 5.0}}}]}